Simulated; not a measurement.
{"formula": "NaNd2OsO6", "space_group": "P2_1/c", "property": "lattice thermal conductivity", "of": {"temperature_K": 600}, "method": {"name": "the phonons' Boltzmann equation with three-phonon, four-phonon and isotope scattering but none by spins, and wave-like tunnelling between branches, on forces from r²SCAN", "program": "Our DFT code, phono3py 4.13 and FourPhonon 1.3, with our own scripts for the force constants", "known_error": "In our test of r²SCAN near 300 K on 7 crystals with such strongly damped phonons, it was typically a factor of 1.4 from the measured value, and mostly too low. None of those was a metal or a magnet, or held hydrogen."}, "notes": ["The conductivity is a mean over directions, for the perfect lattice as it is at 0 K, whether or not that survives to this temperature.", "The force constants were fitted to the forces in 70 randomly displaced supercells, with Born charges found by perturbation theory in our DFT code with PBEsol+U, on the crystal as relaxed in that, with a U of 2.5 eV on Os.", "The forces are those of the antiferromagnetic state that was calculated, at 0 K. Heat that the spins carry is left out, and so is their scattering of phonons. That scattering would lower the lattice's part, above all where the spins are disordered. In our test at 300 K, MnF₂, MnO and MnTe, and NiO and Fe₂O₃ with a U, came out at 0.7 to 1.4 times their measured conductivities, but Cr₂O₃ at 3.4 times.", "The strongest bonds set the cubic forces' share, which says little of a loosely held atom.", "The carriers' medians are weighted by the heat that each mode carries, and that of the free path needn't be the product of the other two. These medians follow whichever modes still carry the heat, so more scattering can raise them.", "Branches are counted from the lowest at each wavevector.", "The phonons' mesh has 315 wavevectors, and a listed mode's share of the heat is that of all its equivalent wavevectors together. The modes nearest Γ also stand for the longer waves that the mesh misses, so their shares, and those of the lowest frequencies, depend on the mesh.", "Tunnelling between branches is in the conductivity, and is left out of the shares of the heat and of the medians.", "The 4f levels of Nd, which scatter phonons and hold heat in a real crystal, are left out.", "The heat capacity and the diffusivity too are the vibrations' alone.", "Wavevectors q are in the reciprocal axes of the conventional cell.", "Our tests of these vibrations against measurement had no crystal with a partly filled 4f shell in the core.", "The values leave out spin–orbit coupling.", "The remaining notes are on the crystal's structure and ground state.", "Nd is calculated as trivalent, with its 4f electrons held in the core, so their moment and levels are left out. Its PAW file is pslibrary's, regenerated with an added f projector that was set by agreement with VASP.", "With spin–orbit coupling a gap in r²SCAN is usually too narrow, so it needn't be nearer the real one than the gap without.", "The ground state's values with spin–orbit coupling are our DFT code's without it, plus the changes that VASP finds in r²SCAN, since our DFT code can't add it with our PAW files that hold 4f electrons in the core.", "The magnetic orders were compared without spin–orbit coupling, which is strong on Os, and can change which is lowest.", "r²SCAN can choose the wrong magnetic order, or give one to a crystal that really has none."], "caution": "Some of these results are doubtful; see the notes after them.", "structure": {"cell": {"a": 5.52, "b": 5.935, "c": 9.6, "beta": 124.08}, "sites": [["Na", "2a", 0, 0, 0], ["Nd", "4e", 0.2259, 0.0716, 0.7471], ["Os", "2d", 0.5, 0, 0.5], ["O", "4e", 0.1564, 0.1742, 0.4486], ["O", "4e", 0.2678, 0.7189, 0.433], ["O", "4e", 0.3864, 0.0481, 0.2684]], "relaxed_in": "r²SCAN", "starting_structure": "a measured one from the Crystallography Open Database"}, "values": {"conductivity_W_per_m_K": 1.7, "conductivity_by_axis_W_per_m_K": {"a": 1.7, "b": 1.9, "c": 1.5}, "principal_conductivities_W_per_m_K": [1.5, 1.8, 1.9], "isotopically_pure_conductivity_W_per_m_K": 1.7, "conductivity_in_100_nm_grains_W_per_m_K": 1.5, "conductivity_by_axis_within_one_100_nm_grain_W_per_m_K": {"a": 1.5, "b": 1.6, "c": 1.3}, "frequency_below_which_heat_is_carried_in_100_nm_grains_cm-1": {"50%": 57, "90%": 230}, "percent_of_heat_by_the_lowest_three_branches_in_100_nm_grains": 72, "lattice_thermal_diffusivity_mm2_per_s": 0.58, "isochoric_heat_capacity_MJ_per_m3_K": 2.99, "heat_carriers": {"median_free_path_nm": 15, "median_speed_km_per_s": 2.5, "median_lifetime_ps": 5.1, "percent_of_heat_capacity_that_carries_half_the_heat": 0.41}, "frequency_below_which_heat_is_carried_cm-1": {"50%": 48, "90%": 154}, "percent_of_heat_by_frequency_cm-1": {"0 to 50": 52, "50 to 100": 32, "100 to 150": 6, "150 to 200": 2, "200 to 250": 1, "250 to 300": 1, "300 to 350": 2, "over 350": 5}, "percent_of_heat_by_branch": {"1": 23, "2": 26, "3": 28, "4": 4, "5": 1, "6": 1, "7 to 60": 17}, "modes_that_carry_the_most_heat": [{"branch": 3, "at": "q = (0, 1/7, 0)", "equivalent_wavevectors": 2, "frequency_cm-1": 42, "speed_km_per_s": 5.0, "lifetime_ps": 14, "percent_of_heat": 5.5}, {"branch": 3, "at": "q = (1/9, 0, −1/5)", "equivalent_wavevectors": 2, "frequency_cm-1": 37, "speed_km_per_s": 4.7, "lifetime_ps": 12, "percent_of_heat": 3.8}, {"branch": 3, "at": "q = (1/9, 0, 0)", "equivalent_wavevectors": 2, "frequency_cm-1": 40, "speed_km_per_s": 4.6, "lifetime_ps": 9.9, "percent_of_heat": 3.0}, {"branch": 3, "at": "q = (1/9, 1/7, −1/5)", "equivalent_wavevectors": 4, "frequency_cm-1": 58, "speed_km_per_s": 4.8, "lifetime_ps": 5.1, "percent_of_heat": 2.9}, {"branch": 3, "at": "q = (0, 1/7, 1/5)", "equivalent_wavevectors": 4, "frequency_cm-1": 60, "speed_km_per_s": 4.6, "lifetime_ps": 5.4, "percent_of_heat": 2.9}, {"branch": 2, "at": "q = (0, 1/7, 0)", "equivalent_wavevectors": 2, "frequency_cm-1": 25, "speed_km_per_s": 3.0, "lifetime_ps": 19, "percent_of_heat": 2.8}, {"branch": 3, "at": "q = (1/9, 1/7, 0)", "equivalent_wavevectors": 4, "frequency_cm-1": 58, "speed_km_per_s": 4.5, "lifetime_ps": 5.4, "percent_of_heat": 2.7}, {"branch": 1, "at": "q = (1/9, 0, 0)", "equivalent_wavevectors": 2, "frequency_cm-1": 23, "speed_km_per_s": 2.8, "lifetime_ps": 22, "percent_of_heat": 2.4}], "heat_capacity_weighted_anharmonic_linewidth_percent_of_frequency": 6.3, "cubic_forces_at_classical_thermal_displacements_percent_of_harmonic": 23, "four_phonon_percent_of_heat_carrying_phonons_scattering": 15, "tunnelling_percent_of_conductivity": 27}, "ground_state": {"method": "r²SCAN", "program": "our DFT code", "energy_above_hull_meV_per_atom": 0, "magnetic_order_without_4f_moments": "antiferromagnetic"}, "notes_on_the_results": {"notes": ["The direction of the lowest principal value lies 3° from c.", "The conductivity would be 14% higher without four-phonon scattering, and unchanged in the relaxation-time approximation.", "Our own correction for the longest sound waves, which phono3py's mesh samples poorly, gives 14% of the conductivity.", "The grains' walls are taken to scatter every phonon. The conductivity in grains includes 0.47 W/(m K) of tunnelling, which was calculated again with the walls' scattering added to the modes' widths. The values by axis within one grain include tunnelling.", "Tunnelling isn't calculated again for the mean values without four-phonon scattering and with one isotope of each element, but is held at 0.47 W/(m K).", "By the fitted force constants, the lowest optical mode at Γ is 71 cm⁻¹, with 52% of its kinetic energy on Nd, 33% on Os and 14% on O; and the lowest mode of the waves that double the cell, at q = (0, 0, 1/2), is 53 cm⁻¹, moving the atoms mostly along a, with 49% of its kinetic energy on Nd, 32% on Os and 16% on O. A mode can be low because its atoms are heavy, so these shares needn't show which atom is held most loosely.", "At 600 K its phonons are strongly damped. Heat then also shifts their frequencies, which is left out, and can change the value by a third or more.", "A separate calculation of its harmonic spectrum, by frozen waves, found no imaginary mode at its own wavevectors.", "The remaining notes are on the crystal's structure and ground state.", "The ground state's band edges weren't searched for again with spin–orbit coupling, so its gap with that may be too wide.", "Without a U, the gap in r²SCAN of a compound with moments on an open d shell can be several times too narrow."]}, "run_times": {"this_property": ["Drawing of randomly displaced supercells: 2 s on 4 vCPUs (AMD EPYC).", "Our DFT code, r²SCAN single point, 74 runs (spin-polarised): from 16 s (60 atoms, 2×2×2 k-mesh) to 76 s (100 atoms, 2×2×2 k-mesh) on 16 vCPUs, summing to 45 min.", "Our DFT code, PBEsol+U single point (20 atoms, 36 k-points, spin-polarised): 33 s on 4 vCPUs (AMD EPYC).", "Our DFT code, PBEsol+U single point (20 atoms, 160 k-points, spin-polarised): 35 s on 16 vCPUs (AMD EPYC).", "Our DFT code, PBEsol+U relaxation (20 atoms, 36 k-points, spin-polarised, 7 steps): 49 s on 16 vCPUs (AMD EPYC).", "Our DFT code, PBEsol+U single point with band energies, 2 runs (20 atoms, 160 k-points, spin-polarised): 37 s (bands at 51 k-points) and 52 s (bands at 147 k-points) on 16 vCPUs (AMD EPYC).", "Our DFT code, PBEsol+U DFPT permittivity and Born charges with their ground state (20 atoms, 60 k-points, 144-point k-mesh for the field's response in a reduced basis, spin-polarised): 5.1 min on 16 vCPUs (AMD EPYC).", "phono3py and FourPhonon, phonon Boltzmann transport with three-phonon scattering and randomly sampled four-phonon processes, after a fit of force constants to given forces (20 atoms, 315 three-phonon q-points): 4.3 min on 16 vCPUs (AMD EPYC).", "Together these used 15 vCPU-hours."]}}